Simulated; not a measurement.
{"formula": "Li5URh6", "space_group": "Cmmm", "property": "relaxed structure and formation energy", "method": {"name": "r²SCAN", "program": "dft", "known_error": "On compounds of Pa to Cm in our tests, with or without rVV10, it missed over 50 measured formation enthalpies by 0.07 to 0.08 eV per atom and 147 volumes by 2.2% on average. Its competing phases and elements may have used any of our builds. Put on one zero, their energies agreed within 0.13 meV per atom in nine of ten, but about one magnetic run in fifty ended in another state."}, "notes": ["A learned potential took the relaxation's first steps, and DFT finished it. No distortion of lower symmetry was looked for, except any that an order of spins or orbitals brings, so the crystal may be unstable against one.", "The values with spin–orbit coupling rest on a further run, with no atom moved. All the others leave it out. With Pa to Cm we haven't tested the coupling's effect on the formation energy against measurement, and it can differ much between functionals and between programs.", "The hull is built from a list of measured and predicted phases of these elements, in the same method. Most of those were relaxed by a learned potential and then loosely by DFT, which in a few left the potential's cell as it was.", "In our tests the cohesive energies of 22 transition metals missed by 0.4 eV per atom on average, and a compound carries its elements' errors in proportion.", "In our tests the cohesive energies of Th to Cm missed by up to 1 eV per atom.", "The states at the Fermi level are averaged over about 0.1 eV.", "A label such as Li1 counts that element's sites, in the structure's order.", "The formation energy is relative to bcc Li, α-U and fcc Rh.", "Our list of phases has no other structure of this formula, so none was compared.", "Uranium has no stable isotope, so this crystal is radioactive.", "DFT can miss strong correlation in the 5f bands of uranium, so the real states at the Fermi level may be quite different."], "structure": {"cell": {"a": 4.293, "b": 12.426, "c": 5.995}, "sites": [["Li", "2a", 0, 0, 0], ["Li", "4i", 0, 0.3308, 0], ["Li", "4j", 0, 0.3258, 0.5], ["U", "2d", 0, 0, 0.5], ["Rh", "4l", 0, 0.5, 0.2408], ["Rh", "8n", 0, 0.1631, 0.2505]], "relaxed_in": "r²SCAN", "before_relaxation": {"source": "a calculated one from the Alexandria database", "space_group": "Cmmm", "cell": {"a": 4.324, "b": 12.541, "c": 6.065}, "sites": [["Li", "2a", 0, 0, 0], ["Li", "4i", 0, 0.3309, 0], ["Li", "4j", 0, 0.3264, 0.5], ["U", "2d", 0, 0, 0.5], ["Rh", "4l", 0, 0.5, 0.2401], ["Rh", "8n", 0, 0.1638, 0.249]]}}, "values": {"formation_energy_eV_per_atom": -0.341, "energy_above_hull_meV_per_atom": 14, "cohesive_energy_eV_per_atom": 4.17, "band_gap_eV": 0.0, "states_at_fermi_level_per_eV_per_atom": 0.47, "unenhanced_sommerfeld_coefficient_mJ_per_K2_per_mol_of_atoms": 1.11, "density_g_per_cm3": 9.24, "volume_Å3_per_atom": 13.32, "magnetic_order": "none", "formation_energy_with_spin_orbit_eV_per_atom": -0.355, "band_gap_with_spin_orbit_eV": 0.0, "states_at_fermi_level_with_spin_orbit_per_eV_per_atom": 0.48, "dimensions_of_bonding": 3, "is_polar": false, "nearest_neighbours_Å": {"Li–Rh": 2.51, "U–Rh": 2.52}, "neighbours": {"Li1": "8 Rh (4 at 2.52 and 4 at 2.59 Å), 2 U at 3.00 Å and 4 Li at 3.00 Å", "Li2": "8 Rh (2 at 2.55, 2 at 2.57 and 4 at 2.62 Å) and 6 Li (2 at 2.94 and 4 at 3.00 Å)", "Li3": "8 Rh (2 at 2.51, 4 at 2.62 and 2 at 2.66 Å), 4 Li (2 at 2.86 and 2 at 3.00 Å) and 2 U at 3.05 Å", "U": "8 Rh (4 at 2.52 and 4 at 2.65 Å) and 6 Li (2 at 3.00 and 4 at 3.05 Å)", "Rh1": "6 Li (2 at 2.55, 2 at 2.59 and 2 at 2.66 Å), 2 U at 2.65 Å and 6 Rh (1 at 2.89, 4 at 2.95 and 1 at 3.11 Å)", "Rh2": "7 Li at 2.51 to 2.62 Å, 1 U at 2.52 Å and 6 Rh at 2.95 to 3.05 Å"}, "lowest_mixture_of_other_formulas": [{"formula": "Li3URh4", "space_group": "I4/mmm", "share_of_atoms": 0.667, "formation_energy_eV_per_atom": -0.446, "structure_is_by_analogy": true}, {"formula": "LiRh", "space_group": "P-6m2", "share_of_atoms": 0.333, "formation_energy_eV_per_atom": -0.173, "structure_is_from": "the Materials Project"}], "energy_above_that_mixture_meV_per_atom": 14}, "notes_on_the_results": {"notes": ["The relaxed crystal is itself among the listed phases, one from Alexandria.", "No lower state came from starting with parallel spins."]}, "run_times": {"relaxation_and_ground_state": ["The learned potential PET-OMat, first guess at the structure, which DFT may not use (12 atoms): 11 s on 4 vCPUs (Intel Xeon).", "r²SCAN single point, 3 runs (12 atoms): from 7 s (72 k-points, spin-polarised) to 15 s (560 k-points) on 4 vCPUs (AMD EPYC), summing to 31 s.", "r²SCAN single point, 2 runs (12 atoms, 320 k-points, spin-polarised, light settings): 5 to 10 s each on 16 vCPUs.", "r²SCAN relaxation (12 atoms, 216 k-points, 5 steps): 15 s on 16 vCPUs (AMD EPYC).", "r²SCAN single point with band energies (12 atoms, 320 k-points, bands at 220 k-points): 21 s on 16 vCPUs (Intel Xeon).", "r²SCAN single point with density of states (12 atoms, 144 k-points, 1,152-point k-mesh for the density of states): 9 s on 16 vCPUs (Intel Xeon).", "r²SCAN+SOC single point with density of states (12 atoms, 144 k-points, 1,152-point k-mesh for the density of states): 17 s on 16 vCPUs (AMD EPYC).", "Together these used 23 vCPU-minutes."]}}